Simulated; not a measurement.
{"material": "amorphous In₀.₇Ti₀.₃O₁.₆₅ on 4H-SiC", "family": "amorphous insulators on GaN and silicon carbide", "design": {"channel": "4H-SiC", "host": "In", "guest": "Ti", "share": 0.3, "nitrogen": 0}, "what": "band alignment of amorphous In₀.₇Ti₀.₃O₁.₆₅ on 4H-SiC(0001)", "method": "The line-up is the mean of 10 stacks in r²SCAN, and the insulator's edges are the median of 6 vibrating cells in dielectric-dependent PBE0. All were quenched with the learned potential PET-MAD. The channel's edges are HSE06's, with spin–orbit coupling. The code is our DFT code, but for the channel's lattice and spin–orbit shift and the permittivity, which are VASP's. The interfaces are abrupt, with no interlayer. A stack has a gap if r²SCAN gives it over 0.3 eV at its one k-point. The others are averaged in, and the barriers are unsound if they are the majority. The optical permittivity is from r²SCAN in VASP.", "check_against_measurements": {"summary": "Barriers for holes were compared with 18 photoemission values from three groups, mostly of simple oxides on GaN. A change of insulator within one group's values was 0.63 eV off, against 1.03 eV for predicting no change, but among the metal oxides alone it was hardly better than predicting no change. Barriers for electrons failed the same check (1.6 eV off, no better than no change), and oxynitrides, the interface's own dipole and the other properties are unchecked.", "properties": {"barrier for holes": {"bar": "missed, with an error in a change of 0.63 eV, where 0.5 was allowed and predicting no change gives 1.03", "least_change_taken_as_resolved": "0.65 eV"}}, "failed": {"barrier for electrons": "an error in a change of 1.63 eV, against a bar of 0.50 and 1.60 for predicting no change"}}, "known_limit": "Against 12 measured cases on GaN and SiC, ten of this method's conduction edges were within about 0.8 eV, as often high as low. MgO's was about 3 eV too low, and that of an oxide of Al and Ti 1.5 eV too high. So a change in the barrier for electrons between insulators was no better than predicting none.", "caveats": ["By our own rule, a cell is partly crystallised if its cations' strongest Bragg peak is over half a perfect crystal's. Glassy ones have 0.15 to 0.4 of it, and some lie between.", "The hybrid's gaps of these glasses can miss those of real films by about 2 eV either way. Silica's is 9.9 eV against a measured 8.9 (Afanas'ev and Stesmans, 2000), and MgO's barriers on GaN are 2.3 eV for holes and 0.1 for electrons, against a measured 1.2 and 2.8 (Supardan and colleagues, 2019)."], "percent_of_stacks_with_a_gap": 90.0, "channel_gap_ev": 3.137, "values": {"electron_barrier_ev": -1.777, "hole_barrier_ev": 2.272, "insulator_gap_ev": 3.632, "density_g_cm3": 5.661, "optical_permittivity": 4.396}, "standard_errors_of_sampling": {"electron_barrier_ev": 0.08, "hole_barrier_ev": 0.085, "insulator_gap_ev": 0.076, "density_g_cm3": 0.062, "optical_permittivity": 0.052}, "partly_crystallised_but_counted_with_the_rest": {"stacks": "0 of 10", "cells_of_the_glass": "0 of 6"}, "definitions": "The barrier for holes is the channel's valence edge less the insulator's, and that for electrons is the insulator's conduction edge less the channel's. By our own rule, the glass's valence edge passes over one filled level for every 20 anions, which in oxides usually puts it 0.2 to 0.7 eV under the highest, and with nitrogen can put it further. Its conduction edge passes over up to as many empty levels that are spread over fewer than ten atoms.", "run_times": ["r²SCAN and HSE06 on the channel's crystal in our DFT code (8 atoms): 8 s on 16 vCPUs (Intel Xeon).", "melt, quench and vibrations of the glass with PET-MAD, 6 runs (114 atoms): 1,608 to 2,922 s each on 4 vCPUs (AMD EPYC, Intel Xeon).", "r²SCAN relaxation of the glass in our DFT code, 6 runs (114 atoms): 262 to 987 s each on 16 vCPUs (AMD EPYC, Intel Xeon).", "levels of the glass in our DFT code, once with HSE06 and twice with dielectric-dependent PBE0, 6 runs (114 atoms): 445 to 1,328 s each on 16 vCPUs (AMD EPYC, Intel Xeon).", "melt and quench of the insulator on the channel with PET-MAD, 10 runs (286 atoms): 1,519 to 1,803 s each on 16 vCPUs (AMD EPYC).", "r²SCAN relaxation of the stack in our DFT code, 10 runs (382 atoms): 221 to 742 s each on 16 vCPUs (AMD EPYC, Intel Xeon)."]}